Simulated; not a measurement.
{"formula": "Sc4Fe3Al16", "space_group": "P4/mmm", "property": "electric field gradients and quadrupole couplings", "method": {"name": "r²SCAN", "program": "dft", "known_error": "In our tests on 74 crystals, none a known magnet or with a U, 83 quadrupole couplings lay typically 10% from the measured ones, but small ones can be far off, and in four salts with nearly degenerate d orbitals Fe's Mössbauer splittings were mostly 1.6 to 3 times too large."}, "notes": ["The gradients are for atoms at rest. Vzz is the tensor's principal value of largest size. A coupling is the size of eQVzz/h, for the isotope's tabulated quadrupole moment Q (Stone, IAEA, INDC(NDS)-0833, 2021). A site's number counts its element's sites in the structure's order.", "The remaining notes are on the crystal's structure and ground state.", "r²SCAN puts the magnetic metals Cr, Fe and Co too low in energy beside many of their compounds, so one that has been made can seem unstable, most of all where that element is among its competing phases.", "r²SCAN can give a metal moments that are too large, or that the real one lacks, and can choose the wrong order."], "caution": "Some of these results are doubtful; see the notes after them.", "structure": {"cell": {"a": 5.902, "c": 10.892}, "sites": [["Sc", "4i", 0, 0.5, 0.188], ["Fe", "1a", 0, 0, 0], ["Fe", "2e", 0, 0.5, 0.5], ["Al", "2g", 0, 0, 0.2125], ["Al", "2h", 0.5, 0.5, 0.1935], ["Al", "4j", 0.2768, 0.2768, 0], ["Al", "8r", 0.2508, 0.2508, 0.3794]], "relaxed_in": "r²SCAN", "starting_structure": "a calculated one from the Alexandria database"}, "values": {"sites": {"Sc": {"Vzz_1e21_V_per_m2": 1.06, "asymmetry": 0.46, "isotope": "45Sc", "quadrupole_coupling_size_MHz": 5.63, "highest_NQR_line_MHz": 1.18}, "Fe1": {"Vzz_1e21_V_per_m2": -2.02, "asymmetry": 0.0}, "Fe2": {"Vzz_1e21_V_per_m2": -2.41, "asymmetry": 0.58}, "Al1": {"Vzz_1e21_V_per_m2": -1.4, "asymmetry": 0.02, "Vzz_axis": "along c (towards a neighbouring Fe)", "isotope": "27Al", "quadrupole_coupling_size_MHz": 4.95, "highest_NQR_line_MHz": 1.48}, "Al2": {"Vzz_1e21_V_per_m2": 1.56, "asymmetry": 0.03, "Vzz_axis": "along c", "isotope": "27Al", "quadrupole_coupling_size_MHz": 5.53, "highest_NQR_line_MHz": 1.66}, "Al3": {"Vzz_1e21_V_per_m2": 1.52, "asymmetry": 0.25, "Vzz_axis": "along c", "isotope": "27Al", "quadrupole_coupling_size_MHz": 5.39, "highest_NQR_line_MHz": 1.6}, "Al4": {"Vzz_1e21_V_per_m2": 3.66, "asymmetry": 0.35, "Vzz_axis": "at 87° to its shortest bond (to Fe)", "isotope": "27Al", "quadrupole_coupling_size_MHz": 13.0, "highest_NQR_line_MHz": 3.8}}}, "ground_state": {"method": "r²SCAN", "program": "dft", "energy_above_hull_meV_per_atom": 64, "magnetic_order": "antiferromagnetic"}, "notes_on_the_results": {"notes": ["By Löwdin's projections, Al2's p orbital along the axis of Vzz holds 0.68 electrons, and the two across it 0.82 each on average; Al3's p orbital along the axis of Vzz holds 0.75 electrons, and the two across it 0.78 each on average; Al4's p orbital along the axis of Vzz holds 0.60 electrons, and the two across it 0.82 each on average. These counts move charge from anions to cations, so they compare only between sites with like neighbours, and to about 0.03 electron. In our tests such counts followed large changes of a gradient, but not always those of about 10%.", "At Sc, Fe1 and Fe2, a coarser mesh of k-points may change the gradient by up to a quarter, or by 0.04 × 10²¹ V/m² where it is small.", "The gradients are those of the magnetic state, whose order, uneven filling of the orbitals or slight distortion can give a site a gradient or an asymmetry that the structure's symmetry forbids. Where it makes a site's atoms differ, the largest is given. Vzz runs from +1.02 to +1.06 at Sc. An NQR line leaves out the hyperfine field of that order, which would split it."]}, "run_times": {"this_property": ["r²SCAN single point with electric field gradients, 2 runs (46 atoms, spin-polarised): 69 s (72 k-points) and 94 s (144 k-points) on 16 vCPUs (AMD EPYC).", "r²SCAN single point (46 atoms, 144 k-points, spin-polarised): 2.0 min on 16 vCPUs (AMD EPYC).", "Together these used 75 vCPU-minutes."]}}